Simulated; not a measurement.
{"formula": "Mg2CdSe3", "space_group": "Cc", "property": "dielectric response", "method": {"name": "r²SCAN perturbation theory for the field, and r²SCAN+rVV10 finite displacements for the vibrations, at 0 K", "program": "dft", "known_error": "In our tests against measurements, in r²SCAN, electronic permittivities of main-group and closed-shell compounds were typically 4% too high (65 crystals), and static ones under 20 were 4% off (85, mostly measured at room temperature)."}, "notes": ["The indices and the reflectance, at normal incidence, hold well below the gap and above the vibrations, and the polarisability is by Clausius and Mossotti's relation. A single permittivity is a mean over directions, and the single index and the reflectance follow from the mean electronic permittivity. The principal indices are listed lowest first, and the birefringence is their spread.", "Tensors have x along a and y in the plane of a and b, and a Born tensor is that of the atom at its site's listed position, with a row for each direction of the field. An element's sites are numbered in the structure's order.", "The listed frequencies are harmonic, at Γ and transverse, with each degenerate set given once. Stability away from Γ wasn't calculated.", "The static permittivity is for a cell that keeps its shape, so it leaves out any part from a piezoelectric strain.", "The remaining notes are on the crystal's structure and ground state.", "The gap in r²SCAN+rVV10 is typically 20 to 30% too narrow, by our tests."], "structure": {"cell": {"a": 7.326, "b": 12.69, "c": 7.331, "beta": 109.49}, "sites": [["Mg", "4a", 0, 0.0829, 0], ["Mg", "4a", 0.002, 0.2487, 0.5], ["Cd", "4a", 0.0019, 0.4151, 0.001], ["Se", "4a", 0.3708, 0.0875, 0.1184], ["Se", "4a", 0.3732, 0.2551, 0.6288], ["Se", "4a", 0.3851, 0.4168, 0.1291]], "relaxed_in": "r²SCAN+rVV10", "starting_structure": "a calculated one from the Alexandria database"}, "values": {"static_permittivity": 7.5, "electronic_permittivity": 4.83, "ionic_permittivity": 2.67, "refractive_index": 2.2, "principal_refractive_indices": [2.197, 2.197, 2.201], "birefringence": 0.004, "reflectance_below_the_gap": 0.14, "electronic_polarisability_Å3_per_formula_unit": 21.5, "static_permittivity_tensor": [[7.48, 0, -0.01], [0, 7.49, 0], [-0.01, 0, 7.53]], "electronic_permittivity_tensor": [[4.83, 0, 0], [0, 4.83, 0], [0, 0, 4.84]], "born_charges_e": [{"site": "Mg1", "mean": 1.91, "tensor": [[1.9, 0.16, 0.06], [-0.16, 1.93, -0.01], [0.08, 0.01, 1.89]]}, {"site": "Mg2", "mean": 1.91, "tensor": [[1.92, 0.13, -0.04], [-0.18, 1.91, -0.12], [-0.04, 0.13, 1.9]]}, {"site": "Cd", "mean": 2.12, "tensor": [[2.11, -0.02, -0.02], [-0.02, 2.1, -0.1], [-0.03, 0.12, 2.15]]}, {"site": "Se1", "mean": -2.0, "tensor": [[-1.98, 0.01, -0.01], [0.01, -1.97, -0.01], [0, 0, -2.06]]}, {"site": "Se2", "mean": -1.96, "tensor": [[-1.96, 0.03, 0.03], [0.01, -2.0, -0.04], [0.04, -0.01, -1.94]]}, {"site": "Se3", "mean": -1.97, "tensor": [[-2.0, 0.02, -0.03], [0, -1.97, -0.02], [-0.05, -0.01, -1.94]]}], "infrared_active_frequencies_cm-1": [42, 43, 55, 59, 68, 75, 85, 90, 98, 100, 153, 154, 158, 160, 163, 171, 174, 177, 177, 179, 183, 273, 275, 277, 277, 279, 280, 281, 282, 285, 287, 290, 302], "permittivity_that_each_adds": [0.0, 0.0, 0.0, 0.07, 0.05, 0.01, 0.07, 0.01, 0.03, 0.0, 0.09, 0.02, 0.0, 0.02, 0.01, 0.18, 0.22, 0.13, 0.01, 0.18, 0.02, 0.0, 0.01, 0.01, 0.01, 0.38, 0.16, 0.31, 0.47, 0.12, 0.04, 0.03, 0.0], "other_optical_frequencies_cm-1": [], "highest_polar_longitudinal_frequency_cm-1": 327}, "ground_state": {"method": "r²SCAN+rVV10", "program": "dft", "energy_above_hull_meV_per_atom": 17, "magnetic_order": "none"}, "notes_on_the_results": {"notes": ["Of the 2.67 that the ions add to the mean permittivity, 0.47 comes from the vibration at 282 cm⁻¹ (kinetic energy 81% Mg and 19% Se), 0.38 from that at 279 cm⁻¹ (77% Mg and 23% Se) and 0.31 from that at 281 cm⁻¹ (80% Mg and 20% Se). The lowest vibration that adds 0.1 or more is at 171 cm⁻¹ (72% Se and 28% Cd), and adds 0.18. The polar vibrations' mean frequency, weighted by what each adds and taken over inverse squares, is 185 cm⁻¹. That leaves out those under 68 cm⁻¹, which together add only 0.07.", "The lowest optical vibration's kinetic energy is 50% Cd and 44% Se, and the highest one's 94% Mg."]}, "run_times": {"this_property": ["r²SCAN+rVV10 finite-difference Γ-point phonons with their ground state (12 atoms, 60 k-points): 9.2 min on 16 vCPUs (AMD EPYC).", "r²SCAN DFPT permittivity and Born charges with their ground state (12 atoms, 60 k-points, 504-point k-mesh for the field's response in a reduced basis): 8.2 min on 16 vCPUs (AMD EPYC).", "Together these used 4.6 vCPU-hours."]}}